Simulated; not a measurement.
{"formula": "Cd(NH3)2Cl2", "space_group": "C2/m", "property": "refractive index and optical absorption", "method": {"name": "r²SCAN+rVV10 by independent particles, moved to HSE06's gap, without excitons, local fields, phonons or spin–orbit coupling", "program": "dft", "known_error": "In our tests on 54 crystals with direct gaps over 1.2 eV, it missed the refractive index measured below the gap by 3% on average, while Abbe numbers were about a quarter too high, and absorption near the edge was often only half the measured."}, "notes": ["Local fields would lower the index and the absorption most for light polarised perpendicular to its chains.", "The onsets rest on HSE06's gap, which is too narrow in such halides, and leave out excitons, which lower a real edge and so take back part of that error. In our tests on five, that gap lay from 1.5 eV under the measured edge of absorption to 0.3 above it.", "The remaining notes are on the crystal's structure and ground state.", "The gap in r²SCAN+rVV10 is typically 20 to 30% too narrow, by our tests."], "values": {"refractive_index_at_long_wavelengths": 1.69, "electronic_permittivity": 2.87, "refractive_index_at_589_nm": 1.72, "refractive_index_at_589_nm_by_polarisation": {"at 17° from a": 1.68, "along b": 1.72, "at 17° from c": 1.74}, "birefringence_at_long_wavelengths": 0.054, "birefringence_at_589_nm": 0.057, "abbe_number": 46, "onset_of_direct_absorption_at_1_per_μm_eV": 5.56, "onset_above_band_gap_eV": 0.48, "onset_of_direct_absorption_at_10_per_μm_eV": 6.49, "direct_absorption_at_589_nm_per_μm": 0, "efficiency_of_an_ideal_solar_cell_0.5_μm_thick_by_direct_absorption_percent": 0.0}, "measured": ["Measured on Cd(NH3)2Cl2 (Cmm2): refractive index 1.705 (at 589 nm, greatest principal value, grain immersion in white light).", "Measured on Cd(NH3)2Cl2 (Cmm2): refractive index 1.656 (at 589 nm, least principal value, grain immersion in white light)."], "structure": {"cell": {"a": 8.19, "b": 8.061, "c": 3.946, "beta": 90.28}, "sites": [["Cd", "2a", 0, 0, 0], ["N", "4i", 0.2751, 0, 0.0131], ["H", "4i", 0.3269, 0, 0.7796], ["H", "8j", 0.1801, 0.3987, 0.8623], ["Cl", "4h", 0, 0.2314, 0.5]], "relaxed_in": "r²SCAN+rVV10", "starting_structure": "a calculated one from the Alexandria database"}, "ground_state": {"method": "r²SCAN+rVV10", "program": "dft", "energy_above_hull_meV_per_atom": 0, "magnetic_order": "none"}, "notes_on_the_results": {"notes": ["Every transition is moved up by 0.94 eV, which makes the least direct gap 5.09 eV, as in HSE06. That is also its band gap, to within 0.02 eV.", "The transition across r²SCAN+rVV10's least direct gap, at Γ, is forbidden or nearly so: its Kane energy 2|p|²/m is under 0.01 eV. The first transition at that point whose mean Kane energy is 1 eV or more lies 0.42 eV higher.", "Direct absorption that is under 1 per μm, but can still matter in a thick piece, begins at the least direct gap of 5.09 eV.", "Some polarisation reaches 1 per μm at 5.52 eV, and at 6.01 eV all of them do, a spread of 0.49 eV. The first polarisation lies nearly perpendicular to the bc plane and the last along b, 90° apart.", "Up to 12 eV, the mean ε₂, smoothed by 0.1 eV, has peaks of 4.5 at 8.9 eV and 3.0 at 11.6 eV."]}, "run_times": {"this_property": ["HSE06 single point with band energies (11 atoms, 48 k-points, bands at 2 k-points): 11 s on 16 vCPUs (Intel Xeon).", "r²SCAN+rVV10 single point with independent-particle optics (11 atoms, 128 k-points, 56 bands, k·p interpolation between the k-points): 45 s on 4 vCPUs (Intel Xeon).", "r²SCAN+rVV10 single point with independent-particle optics (11 atoms, 128 k-points, 1 k-point for the optics, 19 empty bands): 13 s on 4 vCPUs (Intel Xeon).", "Together these used 6.8 vCPU-minutes."]}}